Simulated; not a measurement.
{"material": "amorphous SiO₂/largely crystalline HfO₂ with an oxide layer of 75% Li and 25% Eu", "family": "dipole layers between amorphous silica and largely crystalline hafnia", "design": {"dopant": "Li", "codopant": "Eu", "share": 25}, "added_cations_1e14_per_cm2": {"Eu": 1.81, "Li": 5.44}, "method": "Learned potentials made this structure. NEP89 quenched the two films, and PET-MAD relaxed them, and then, with every mass set to 25 u, melted the middle of the stack at 5000 K, held it at 3200 K for 4.5 ps, cooled it to 1400 K in 9 ps and then to 100 K, and relaxed it. r²SCAN in VASP at 420 eV (PAW, Γ point, dipole correction) then relaxed it for up to 12 steps, towards 0.12 eV/Å. Atoms tagged 0 stayed where the potentials put them, and those tagged 2 moved as one body. A threshold shift is the vacuum step of a blank, which is the same stack with a layer of HfO₂, less this stack's. The learned potential is poor for open 4f shells, so it melted Y in place of Eu, and only the DFT relaxation tells the two apart. There Eu is trivalent, with its 4f electrons held in the core, so their levels are left out of the gap. Our DFT code has no PAW file of Eu, Gd or Yb with 4f in the core, so VASP calculated these cells. The undoped ones are our DFT code's.", "check_against_measurements": "This method missed its check: for six elements, differences between mean shifts were 0.32 V off, where 0.25 was allowed and predicting no change gives 0.44. That supports a large change's direction, and not its size. The other quantities are unchecked. No measured shift was compared for Eu. No measured shift was compared for Li.", "limits": "There is no silicon channel, gate metal or fixed charge, and the layer was put at the interface by hand. The potentials have no explicit long-range electrostatics. PET-MAD's energies favour large dipoles more than r²SCAN's do, so it probably exaggerates differences between layers. The slab's free faces can set its gap. The melt's height is fixed by an assumed volume for each oxide, which the added thickness mostly repeats.", "note": "This is one small glass. Its step scatters from glass to glass by 0.6 to 1.2 V, depending on the layer, so only the mean of many is a prediction. A state's shares are of its weight inside VASP's PAW spheres, and another division would give other shares.", "zero_of_the_shifts": "The blank only adds HfO₂ to HfO₂, which should shift nothing, yet its vacuum step lies 0.26 ± 0.05 V from that of the stack with no layer, for an unknown cause. So the zero of these shifts is unsure by about that much, and those from the blank were mostly more negative than the measured ones.", "threshold_shift_of_all_cells_V": {"mean": -0.708, "standard_error": 0.075, "cells": 128, "mean_from_the_stack_with_no_layer": -0.443}, "r2SCAN": {"vacuum_step_hafnia_less_silica_eV": 1.501, "slab_gap_eV": 2.445, "highest_filled_state_shares": {"O": 0.94, "Si": 0.0, "Hf": 0.06, "Eu": 0.0, "Li": 0.0}, "lowest_empty_state_shares": {"O": 0.61, "Si": 0.38, "Hf": 0.0, "Eu": 0.0, "Li": 0.01}, "threshold_shift_V": -2.508, "largest_force_left_eV_per_angstrom": 0.108, "dopants": {"Eu": {"effective_coordination_number": 5.53, "oxygen_bond_angstrom": 2.289, "share_of_its_oxygens_on_Si": 0.36, "share_of_its_oxygens_on_Hf": 0.64}, "Li": {"effective_coordination_number": 3.5, "oxygen_bond_angstrom": 2.067, "share_of_its_oxygens_on_Si": 0.7, "share_of_its_oxygens_on_Hf": 0.4}}, "Si_O_Si_bridges": 43, "oxygens_on_one_Si": 10, "O_O_bonds": 0}, "structure_from_the_learned_potentials": {"cell_angstrom": [10.5, 10.5, 28.0], "elements": "O Si O Si O O O O O O Si O Si O O O O Si O Si O O O Si O O Si O O O O Si Si Si O O Si O Si O O O O O O O Si Si Si O Si O Si Si O Si O O O O Si O Si Si O O O O O O Si O O Hf O O Hf Hf Hf Hf O Hf O O Hf O Hf Hf Hf Hf O Hf O O O Hf O O Hf Hf O O O O O O O O O O O Hf Hf O O O O O Hf O Hf Hf O Hf Hf O O O Hf O O O O O O O Hf O O O O O O O O Eu Li Li O O O Li O Li Li O Li Eu", "tags": "01110011101001001010010001100110000011100011000111010000011110111111101121121222211212222111122112211222212212121121222121121112222112111112121111111111111111", "positions_angstrom": [[3.092, 1.121, 7.586], [9.647, 8.63, 11.473], [6.058, 7.582, 13.365], [6.185, 0.073, 10.224], [2.183, 6.984, 5.795], [3.866, 6.94, 7.836], [1.334, 2.154, 9.592], [10.261, 7.65, 10.331], [2.593, 1.043, 11.657], [9.058, 6.115, 8.504], [3.069, 10.145, 10.897], [5.565, 9.463, 7.428], [1.804, 0.98, 8.552], [0.541, 5.173, 10.028], [3.583, 2.873, 5.772], [0.832, 9.074, 6.434], [8.717, 1.948, 10.273], [8.568, 6.41, 6.994], [2.157, 10.2, 9.499], [7.041, 9.083, 7.989], [3.903, 4.361, 8.069], [9.245, 4.28, 11.661], [1.005, 6.893, 8.107], [4.42, 4.039, 6.555], [9.868, 6.897, 6.104], [8.426, 6.665, 14.193], [7.648, 2.245, 13.758], [9.535, 0.22, 5.425], [8.294, 2.97, 8.055], [0.003, 1.292, 11.822], [4.63, 10.364, 10.487], [8.001, 0.454, 5.958], [0.483, 0.132, 6.16], [3.167, 1.306, 5.981], [6.786, 10.088, 5.22], [8.024, 4.979, 6.371], [5.174, 7.142, 14.743], [7.059, 5.663, 12.071], [7.62, 4.233, 11.643], [7.524, 7.674, 7.236], [7.779, 2.079, 5.78], [0.487, 0.898, 7.607], [6.822, 9.192, 9.564], [1.341, 3.502, 11.834], [7.997, 10.326, 7.487], [5.934, 3.531, 6.762], [3.774, 6.914, 6.191], [7.469, 2.547, 9.443], [1.327, 1.989, 11.282], [2.987, 8.796, 11.737], [7.532, 3.424, 6.703], [3.697, 6.997, 14.116], [3.947, 5.738, 8.942], [5.308, 9.598, 5.831], [4.627, 8.132, 5.479], [0.841, 7.464, 6.583], [4.285, 0.281, 5.413], [6.342, 1.412, 9.24], [7.062, 0.364, 11.527], [9.27, 9.978, 10.678], [8.865, 0.823, 11.498], [4.343, 5.45, 5.727], [10.451, 6.472, 9.279], [7.507, 6.959, 12.933], [7.028, 3.937, 10.124], [0.107, 8.995, 12.686], [5.562, 5.698, 15.444], [4.073, 5.969, 10.435], [6.707, 1.469, 14.818], [1.712, 0.873, 5.348], [0.316, 4.763, 11.624], [8.566, 3.419, 14.303], [3.719, 3.113, 20.773], [6.474, 8.663, 17.482], [0.468, 3.168, 17.428], [8.92, 8.359, 22.728], [1.599, 8.281, 17.143], [10.216, 3.108, 22.356], [2.305, 8.361, 21.255], [4.968, 3.109, 22.357], [6.44, 10.109, 20.965], [6.853, 1.361, 16.911], [0.168, 9.703, 17.557], [8.969, 6.608, 20.77], [9.121, 10.261, 18.678], [8.919, 1.361, 22.727], [10.216, 6.608, 22.355], [10.218, 10.108, 22.357], [7.554, 1.359, 21.252], [1.39, 5.009, 17.657], [2.364, 8.504, 19.095], [4.013, 3.437, 18.531], [5.446, 0.112, 17.596], [8.968, 10.108, 20.77], [3.671, 8.362, 22.731], [9.86, 6.412, 15.523], [3.024, 1.42, 18.883], [3.67, 4.865, 22.732], [2.304, 4.862, 21.256], [6.551, 4.944, 17.099], [7.924, 10.066, 17.0], [0.861, 4.859, 22.778], [3.67, 1.362, 22.73], [8.92, 4.86, 22.728], [1.191, 6.611, 20.967], [2.937, 3.72, 16.928], [8.97, 3.109, 20.769], [6.113, 8.358, 22.776], [8.596, 2.418, 16.871], [6.442, 3.108, 20.967], [0.65, 5.946, 12.617], [4.968, 10.108, 22.357], [10.042, 3.2, 15.593], [8.107, 8.407, 19.106], [6.112, 1.358, 22.778], [5.763, 2.995, 17.329], [1.191, 3.109, 20.968], [1.191, 10.111, 20.968], [7.555, 4.859, 21.252], [7.748, 1.38, 19.048], [2.303, 1.36, 21.256], [8.878, 6.369, 18.665], [0.782, 7.869, 15.232], [7.554, 8.359, 21.253], [3.831, 9.947, 18.66], [2.558, 4.738, 19.222], [8.802, 5.011, 16.657], [3.719, 10.11, 20.772], [4.967, 6.608, 22.356], [6.44, 6.608, 20.965], [3.72, 6.612, 20.772], [7.71, 4.703, 19.042], [0.499, 1.55, 15.217], [0.862, 8.359, 22.78], [8.586, 0.989, 13.164], [10.371, 1.342, 18.995], [9.332, 3.073, 18.717], [5.054, 5.191, 18.325], [10.305, 4.905, 19.054], [0.862, 1.358, 22.78], [7.32, 6.835, 17.333], [6.112, 4.858, 22.778], [5.506, 8.341, 15.76], [2.788, 9.887, 16.889], [2.596, 6.528, 17.059], [1.362, 1.117, 17.26], [4.448, 7.297, 11.912], [10.011, 2.291, 8.832], [5.076, 8.354, 18.797], [8.21, 8.041, 11.976], [0.66, 4.936, 15.438], [0.054, 0.418, 13.707], [6.955, 2.997, 12.474], [6.899, 10.226, 13.406], [3.567, 5.329, 15.851], [10.447, 6.913, 17.477], [3.996, 6.7, 18.879], [1.758, 7.666, 13.278]]}, "structure_after_r2SCAN": {"cell_angstrom": [10.5, 10.5, 28.0], "elements": "O Si O Si O O O O O O Si O Si O O O O Si O Si O O O Si O O Si O O O O Si Si Si O O Si O Si O O O O O O O Si Si Si O Si O Si Si O Si O O O O Si O Si Si O O O O O O Si O O Hf O O Hf Hf Hf Hf O Hf O O Hf O Hf Hf Hf Hf O Hf O O O Hf O O Hf Hf O O O O O O O O O O O Hf Hf O O O O O Hf O Hf Hf O Hf Hf O O O Hf O O O O O O O Hf O O O O O O O O Eu Li Li O O O Li O Li Li O Li Eu", "tags": "01110011101001001010010001100110000011100011000111010000011110111111101121121222211212222111122112211222212212121121222121121112222112111112121111111111111111", "positions_angstrom": [[3.092, 1.121, 7.586], [9.706, 8.616, 11.438], [6.235, 7.713, 13.405], [6.228, 0.083, 10.261], [2.183, 6.984, 5.795], [3.866, 6.94, 7.836], [1.341, 2.149, 9.592], [10.37, 7.698, 10.268], [2.64, 1.053, 11.633], [9.058, 6.115, 8.504], [3.108, 10.149, 10.886], [5.565, 9.463, 7.428], [1.804, 0.98, 8.552], [0.537, 5.144, 9.991], [3.583, 2.873, 5.772], [0.832, 9.074, 6.434], [8.762, 1.952, 10.3], [8.568, 6.41, 6.994], [2.186, 10.2, 9.486], [7.041, 9.083, 7.989], [3.903, 4.361, 8.069], [9.288, 4.298, 11.671], [1.005, 6.893, 8.107], [4.42, 4.039, 6.555], [9.868, 6.897, 6.104], [8.603, 6.838, 14.208], [7.741, 2.273, 13.815], [9.535, 0.22, 5.425], [8.294, 2.97, 8.055], [0.044, 1.275, 11.836], [4.665, 10.39, 10.473], [8.001, 0.454, 5.958], [0.483, 0.132, 6.16], [3.167, 1.306, 5.981], [6.786, 10.088, 5.22], [8.024, 4.979, 6.371], [5.36, 7.313, 14.808], [7.096, 5.618, 12.264], [7.664, 4.232, 11.719], [7.524, 7.674, 7.236], [7.779, 2.079, 5.78], [0.487, 0.898, 7.607], [6.832, 9.203, 9.56], [1.377, 3.5, 11.819], [7.997, 10.326, 7.487], [5.934, 3.531, 6.762], [3.774, 6.914, 6.191], [7.514, 2.573, 9.493], [1.358, 1.983, 11.292], [3.037, 8.809, 11.733], [7.532, 3.424, 6.703], [3.888, 7.182, 14.154], [3.947, 5.738, 8.942], [5.308, 9.598, 5.831], [4.627, 8.132, 5.479], [0.841, 7.464, 6.583], [4.285, 0.281, 5.413], [6.395, 1.43, 9.282], [7.111, 0.345, 11.569], [9.294, 9.978, 10.674], [8.899, 0.807, 11.535], [4.343, 5.45, 5.727], [10.461, 6.465, 9.28], [7.629, 6.987, 12.963], [7.084, 3.966, 10.178], [0.127, 8.986, 12.675], [5.731, 5.884, 15.54], [4.135, 5.983, 10.428], [6.819, 1.54, 14.915], [1.712, 0.873, 5.348], [0.359, 4.762, 11.604], [8.643, 3.488, 14.292], [3.896, 3.327, 20.832], [6.647, 8.862, 17.557], [0.538, 3.44, 17.43], [9.096, 8.573, 22.787], [1.74, 8.5, 17.223], [10.393, 3.322, 22.415], [2.482, 8.575, 21.314], [5.145, 3.323, 22.417], [6.617, 10.323, 21.025], [6.991, 1.558, 17.028], [0.33, 9.923, 17.634], [9.145, 6.822, 20.829], [9.292, 10.477, 18.749], [9.096, 1.575, 22.787], [10.393, 6.822, 22.415], [10.394, 10.322, 22.416], [7.73, 1.572, 21.311], [1.529, 5.217, 17.734], [2.519, 8.7, 19.152], [4.142, 3.629, 18.614], [5.603, 0.292, 17.678], [9.145, 10.321, 20.83], [3.847, 8.575, 22.79], [9.938, 6.679, 15.649], [3.207, 1.627, 18.962], [3.847, 5.079, 22.791], [2.481, 5.076, 21.315], [6.706, 5.118, 17.214], [8.089, 10.288, 17.082], [1.037, 5.073, 22.837], [3.847, 1.576, 22.79], [9.096, 5.074, 22.788], [1.368, 6.824, 21.026], [3.033, 3.881, 17.018], [9.147, 3.323, 20.829], [6.29, 8.572, 22.835], [8.65, 2.715, 16.933], [6.618, 3.322, 21.026], [0.738, 5.968, 12.538], [5.144, 10.322, 22.416], [10.088, 3.488, 15.64], [8.256, 8.631, 19.168], [6.289, 1.572, 22.838], [5.874, 3.18, 17.429], [1.367, 3.323, 21.028], [1.368, 10.325, 21.027], [7.731, 5.072, 21.312], [7.907, 1.586, 19.104], [2.48, 1.574, 21.315], [9.026, 6.596, 18.762], [0.866, 8.122, 15.318], [7.73, 8.573, 21.312], [3.988, 10.136, 18.728], [2.699, 4.949, 19.28], [8.921, 5.221, 16.67], [3.896, 10.324, 20.831], [5.144, 6.822, 22.415], [6.617, 6.822, 21.024], [3.896, 6.826, 20.831], [7.86, 4.917, 19.093], [0.547, 1.834, 15.236], [1.038, 8.573, 22.839], [8.64, 0.999, 13.205], [10.512, 1.582, 19.004], [9.466, 3.296, 18.777], [5.181, 5.39, 18.377], [10.436, 5.12, 19.106], [1.038, 1.572, 22.839], [7.478, 7.028, 17.42], [6.289, 5.072, 22.837], [5.743, 8.542, 15.782], [2.958, 10.066, 16.956], [2.708, 6.727, 17.084], [1.548, 1.397, 17.272], [4.523, 7.342, 12.044], [10.037, 2.348, 8.883], [5.225, 8.54, 18.825], [8.306, 7.881, 11.816], [0.712, 5.222, 15.423], [0.05, 0.571, 13.849], [7.024, 2.953, 12.498], [6.844, 10.284, 13.66], [3.773, 5.482, 16.01], [10.579, 7.145, 17.583], [4.143, 6.914, 18.951], [1.826, 7.677, 13.362]]}, "run_times": ["melt and quench of 2 cells with the learned potential PET-MAD, 64 runs (158 atoms): 2,385 to 8,023 s each on 4 vCPUs (AMD EPYC, Intel Xeon).", "r²SCAN relaxation in VASP, 128 runs (158 atoms): 841 to 3,343 s each on 16 vCPUs (AMD EPYC, Intel Xeon).", "HSE06 single point in VASP, 4 runs (158 atoms): 1,158 to 1,667 s each on 16 vCPUs (AMD EPYC, Intel Xeon)."]}